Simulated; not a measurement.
{"series": "Ions by the loss of Cl from GaCl3L (L neutral), in the gas", "what_changes": "the ligand L", "about": "These values are gathered from the members' own records, and the series may have further members that aren't given here. A pair of members is compared in the methods that have both. The methods disagree on it if two put it in opposite orders, each by more than any stated margin, and it's otherwise too close to tell if one is within that margin. Signs are counted likewise. A percentage is null where the mean size is within the margin. Agreement between methods doesn't show that they're right.", "quantities": [{"quantity": "the threshold at 0 K of dissociative attachment, with the electron on what is lost, in eV"}, {"quantity": "the threshold at 0 K of dissociative ionisation, in eV", "methods_and_checks": ["A threshold is the least energy that an electron has to bring for the parts at rest, with no barrier or resonance calculated, and a negative one means that the step gives out energy. Single points in PySCF, in a triple-zeta basis with diffuse functions (quadruple zeta for CCSD(T)), on ωB97X-D3(BJ) structures, with a shared spin–orbit shift and, unless the value is vertical, zero-point energy. A member may never have been made. Each ion has the lowest form that any start reached. Other isomers weren't searched for, and may lie lower. The check that follows covers only the members that are marked as within it. On 16 measured thresholds of dissociative ionisation (of halomethanes, three hydrides and three carbonyls), ωB97M-V is off by a mean of 0.25 eV (2.1%), which passes the limit of 3% that was set beforehand, as do its trends."], "members": [{"member": "e⁻ + GaCl3(C2H4) → GaCl2(C2H4)⁺ + Cl + 2 e⁻ (L = C2H4, ethylene)", "ωB97M-V": 11.23, "PBE0-D3(BJ)": 11.19, "r²SCAN-D4": 11.26, "B2GP-PLYP-D3(BJ)": 11.2, "CCSD(T)": 11.26}, {"member": "e⁻ + GaCl3(CO) → GaCl2(CO)⁺ + Cl + 2 e⁻ (L = CO, carbonyl)", "ωB97M-V": 11.74, "PBE0-D3(BJ)": 11.7, "r²SCAN-D4": 11.78, "B2GP-PLYP-D3(BJ)": 11.69, "CCSD(T)": 11.74}, {"member": "e⁻ + GaCl3(PH3) → GaCl2(PH3)⁺ + Cl + 2 e⁻ (L = PH3, phosphine)", "ωB97M-V": 11.06, "PBE0-D3(BJ)": 11.0, "r²SCAN-D4": 11.08, "B2GP-PLYP-D3(BJ)": 11.01, "CCSD(T)": 11.06}, {"member": "e⁻ + GaCl3(PMe3) → GaCl2(PMe3)⁺ + Cl + 2 e⁻ (L = PMe3, trimethylphosphine)", "ωB97M-V": 10.47, "PBE0-D3(BJ)": 10.39, "r²SCAN-D4": 10.46, "B2GP-PLYP-D3(BJ)": 10.43}, {"member": "e⁻ + GaCl3(AsH3) → GaCl2(AsH3)⁺ + Cl + 2 e⁻ (L = AsH3, arsine)", "ωB97M-V": 11.07, "PBE0-D3(BJ)": 11.02, "r²SCAN-D4": 11.1, "B2GP-PLYP-D3(BJ)": 11.02, "CCSD(T)": 11.06}, {"member": "e⁻ + GaCl3(NH3) → GaCl2(NH3)⁺ + Cl + 2 e⁻ (L = NH3, ammine)", "ωB97M-V": 11.13, "PBE0-D3(BJ)": 11.09, "r²SCAN-D4": 11.17, "B2GP-PLYP-D3(BJ)": 11.1, "CCSD(T)": 11.15}, {"member": "e⁻ + GaCl3(NHMe2) → GaCl2(NHMe2)⁺ + Cl + 2 e⁻ (L = NHMe2, dimethylamine)", "ωB97M-V": 10.92, "PBE0-D3(BJ)": 10.87, "r²SCAN-D4": 10.94, "B2GP-PLYP-D3(BJ)": 10.88, "CCSD(T)": 10.93}, {"member": "e⁻ + GaCl3(NMe3) → GaCl2(NMe3)⁺ + Cl + 2 e⁻ (L = NMe3, trimethylamine)", "ωB97M-V": 10.87, "PBE0-D3(BJ)": 10.81, "r²SCAN-D4": 10.88, "B2GP-PLYP-D3(BJ)": 10.82}, {"member": "e⁻ + GaCl3(py) → GaCl2(py)⁺ + Cl + 2 e⁻ (L = py, pyridine)", "ωB97M-V": 10.52, "PBE0-D3(BJ)": 10.48, "r²SCAN-D4": 10.57, "B2GP-PLYP-D3(BJ)": 10.49}, {"member": "e⁻ + GaCl3(NCMe) → GaCl2(NCMe)⁺ + Cl + 2 e⁻ (L = NCMe, acetonitrile)", "ωB97M-V": 10.73, "PBE0-D3(BJ)": 10.68, "r²SCAN-D4": 10.76, "B2GP-PLYP-D3(BJ)": 10.72, "CCSD(T)": 10.78}, {"member": "e⁻ + GaCl3(OH2) → GaCl2(OH2)⁺ + Cl + 2 e⁻ (L = OH2, aqua)", "ωB97M-V": 11.28, "PBE0-D3(BJ)": 11.27, "r²SCAN-D4": 11.36, "B2GP-PLYP-D3(BJ)": 11.25, "CCSD(T)": 11.31}, {"member": "e⁻ + GaCl3(OMe2) → GaCl2(OMe2)⁺ + Cl + 2 e⁻ (L = OMe2, dimethyl ether)", "ωB97M-V": 10.99, "PBE0-D3(BJ)": 10.96, "r²SCAN-D4": 11.05, "B2GP-PLYP-D3(BJ)": 10.93, "CCSD(T)": 11.0}, {"member": "e⁻ + GaCl3(thf) → GaCl2(thf)⁺ + Cl + 2 e⁻ (L = thf, tetrahydrofuran)", "ωB97M-V": 10.8, "PBE0-D3(BJ)": 10.75, "r²SCAN-D4": 10.83, "B2GP-PLYP-D3(BJ)": 10.74}, {"member": "e⁻ + GaCl3(SMe2) → GaCl2(SMe2)⁺ + Cl + 2 e⁻ (L = SMe2, dimethyl sulfide)", "ωB97M-V": 10.87, "PBE0-D3(BJ)": 10.81, "r²SCAN-D4": 10.88, "B2GP-PLYP-D3(BJ)": 10.83, "CCSD(T)": 10.89}], "agreement": {"margin": 0.05, "all methods": {"on_each_member's_sign": {"agree": 14, "disagree": 0}, "on_each_pair's_order": {"agree": 79, "disagree": 0, "too_close_to_tell": 12}}, "PBE0-D3(BJ) against ωB97M-V": {"on_each_member's_sign": {"agree": 14, "disagree": 0}, "on_each_pair's_order": {"agree": 84, "disagree": 0, "too_close_to_tell": 7}, "mean_difference": -0.0471, "mean_absolute_difference_as_percent_of_the_mean_size": 0.4, "mean_absolute_difference_in_changes_between_members_as_percent_of_their_mean_size": 4.9}, "r²SCAN-D4 against ωB97M-V": {"on_each_member's_sign": {"agree": 14, "disagree": 0}, "on_each_pair's_order": {"agree": 81, "disagree": 0, "too_close_to_tell": 10}, "mean_difference": 0.0314, "mean_absolute_difference_as_percent_of_the_mean_size": 0.3, "mean_absolute_difference_in_changes_between_members_as_percent_of_their_mean_size": 7.0}, "B2GP-PLYP-D3(BJ) against ωB97M-V": {"on_each_member's_sign": {"agree": 14, "disagree": 0}, "on_each_pair's_order": {"agree": 83, "disagree": 0, "too_close_to_tell": 8}, "mean_difference": -0.0407, "mean_absolute_difference_as_percent_of_the_mean_size": 0.4, "mean_absolute_difference_in_changes_between_members_as_percent_of_their_mean_size": 4.3}, "CCSD(T) against ωB97M-V": {"on_each_member's_sign": {"agree": 10, "disagree": 0}, "on_each_pair's_order": {"agree": 42, "disagree": 0, "too_close_to_tell": 3}, "mean_difference": 0.016, "mean_absolute_difference_as_percent_of_the_mean_size": 0.2, "mean_absolute_difference_in_changes_between_members_as_percent_of_their_mean_size": 6.7}}}, {"quantity": "the threshold at 0 K of dissociative attachment, with the electron on what remains, in eV"}]}